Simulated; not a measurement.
{"series": "Wet etching of SiF₃–NHCH₃, with 3 further water molecules", "what_changes": "the etchant", "about": "These values are gathered from the members' own records, and the series may have further members that aren't given here. A pair of members is compared in the methods that have both. The methods disagree on it if two put it in opposite orders, each by more than any stated margin, and it's otherwise too close to tell if one is within that margin. Signs are counted likewise. A percentage is null where the mean size is within the margin. Agreement between methods doesn't show that they're right.", "quantities": [{"quantity": "the free-energy barrier at 25 °C, in kJ/mol, as the largest rise from the separate reactants, their complex or an intermediate", "methods_and_checks": ["Each cluster is a free molecule, whose name gives the bond that breaks after a dash, or as atoms 1 and 2 of its SMILES, and one step's rate isn't a film's etch rate. The functionals' values are def2-TZVPD single points by PySCF 2.15.1, in SMD water unless another continuum is named, on B3LYP-D4's structures, which a learned potential proposed, and with B3LYP-D4's vibrations. Any CCSD(T) is Psi4 1.11's DLPNO, with MP2's correction to the basis limit and ωB97M-V's solvation. The separate reactants are the cluster alone, and the etchant with its waters, each at 1 mol/L but for water, which is pure. Every method's barrier is along the path whose top is the lowest found by ωB97M-V, though it may start from a minimum beside that path, and every method's highest free energy is on that same path, which needn't be the lowest by the other methods. These calculations missed their check against measurements. ωB97M-V's barriers are 13 kJ/mol (17%) off on average for molecules in water, and order 49 of 53 clearly different pairs rightly, but its differences are about as far off as the measured ones are large. Against films' etch rates it's 27 kJ/mol (30%) off for Si, Ge and their compounds, and 44 (54%) too low for metals' oxides. It orders only 24 of 35 clear pairs of films rightly, and wrongly makes nitride faster than silica in dilute HF, and Ge slower than Si in H₂O₂.", {"for": ["OH⁻", "H₃O⁺ (hydrolysis)", "water, helped by H₃PO₄"], "about": "Water's own path also runs in such a bath, so a barrier above water's doesn't mean that this etchant slows the step."}, {"for": ["H₃O⁺ (hydrolysis)"], "about": "H₃O⁺ has to stay beside the bond, and one of its own few waters attacks, so its barrier is probably higher than in a bath. "}, {"for": ["HF with H₃O⁺"], "about": "The etchant's parts start together, and the cost of bringing them together from a dilute bath is left out."}], "members": [{"member": "water", "note": "Associative. Its record lists a doubt.", "ωB97M-V": 47.1, "PBE0-D3(BJ)": 49.9, "r²SCAN-D4": 45.8, "LC-ωPBE-D3(BJ)": 54.3, "CCSD(T)": 48.9, "ωB97M-V in C-PCM": 46.8}, {"member": "OH⁻", "note": "Associative.", "ωB97M-V": 40.5, "PBE0-D3(BJ)": 41.4, "r²SCAN-D4": 33.4, "LC-ωPBE-D3(BJ)": 45.7, "CCSD(T)": 44.0, "ωB97M-V in C-PCM": 42.8}, {"member": "H₃O⁺ (hydrolysis)", "note": "Associative.", "ωB97M-V": 66.1, "PBE0-D3(BJ)": 57.8, "r²SCAN-D4": 62.2, "LC-ωPBE-D3(BJ)": 70.6, "CCSD(T)": 64.2, "ωB97M-V in C-PCM": 69.0}, {"member": "HF", "note": "Associative.", "ωB97M-V": 77.9, "PBE0-D3(BJ)": 75.1, "r²SCAN-D4": 72.1, "LC-ωPBE-D3(BJ)": 81.1, "CCSD(T)": 83.7, "ωB97M-V in C-PCM": 81.8}, {"member": "F⁻", "note": "Associative.", "ωB97M-V": 43.7, "PBE0-D3(BJ)": 44.2, "r²SCAN-D4": 44.6, "LC-ωPBE-D3(BJ)": 49.7, "CCSD(T)": 46.3, "ωB97M-V in C-PCM": 40.2}, {"member": "HF₂⁻", "note": "Associative.", "ωB97M-V": 59.8, "PBE0-D3(BJ)": 59.7, "r²SCAN-D4": 57.2, "LC-ωPBE-D3(BJ)": 65.8, "CCSD(T)": 59.9, "ωB97M-V in C-PCM": 52.5}, {"member": "HF with H₃O⁺", "note": "Associative. Its zero leaves out the coming together of HF and H₃O⁺ from a dilute bath, whose free energy is +21 kJ/mol by ωB97M-V at 1 mol/L, from three waters round each.", "ωB97M-V": 72.6, "PBE0-D3(BJ)": 75.1, "r²SCAN-D4": 74.2, "LC-ωPBE-D3(BJ)": 79.3, "CCSD(T)": 74.9, "ωB97M-V in C-PCM": 77.9}, {"member": "H₃PO₄", "note": "Associative.", "ωB97M-V": 64.4, "PBE0-D3(BJ)": 62.9, "r²SCAN-D4": 64.0, "LC-ωPBE-D3(BJ)": 68.7, "ωB97M-V in C-PCM": 66.0}, {"member": "water, helped by H₃PO₄", "note": "Associative.", "ωB97M-V": 61.8, "PBE0-D3(BJ)": 54.4, "r²SCAN-D4": 54.3, "LC-ωPBE-D3(BJ)": 67.2, "ωB97M-V in C-PCM": 50.5}], "agreement": {"margin": 4.0, "all methods": {"on_each_member's_sign": {"agree": 9, "disagree": 0}, "on_each_pair's_order": {"agree": 25, "disagree": 0, "too_close_to_tell": 11}}, "PBE0-D3(BJ) against ωB97M-V": {"on_each_member's_sign": {"agree": 9, "disagree": 0}, "on_each_pair's_order": {"agree": 27, "disagree": 0, "too_close_to_tell": 9}, "mean_difference": -1.49, "mean_absolute_difference_as_percent_of_the_mean_size": 5.0, "mean_absolute_difference_in_changes_between_members_as_percent_of_their_mean_size": 29.9}, "r²SCAN-D4 against ωB97M-V": {"on_each_member's_sign": {"agree": 9, "disagree": 0}, "on_each_pair's_order": {"agree": 30, "disagree": 0, "too_close_to_tell": 6}, "mean_difference": -2.9, "mean_absolute_difference_as_percent_of_the_mean_size": 5.8, "mean_absolute_difference_in_changes_between_members_as_percent_of_their_mean_size": 26.5}, "LC-ωPBE-D3(BJ) against ωB97M-V": {"on_each_member's_sign": {"agree": 9, "disagree": 0}, "on_each_pair's_order": {"agree": 28, "disagree": 0, "too_close_to_tell": 8}, "mean_difference": 5.39, "mean_absolute_difference_as_percent_of_the_mean_size": 9.1, "mean_absolute_difference_in_changes_between_members_as_percent_of_their_mean_size": 9.7}, "ωB97M-V in C-PCM against ωB97M-V": {"on_each_member's_sign": {"agree": 9, "disagree": 0}, "on_each_pair's_order": {"agree": 28, "disagree": 0, "too_close_to_tell": 8}, "mean_difference": -0.711, "mean_absolute_difference_as_percent_of_the_mean_size": 7.2, "mean_absolute_difference_in_changes_between_members_as_percent_of_their_mean_size": 41.4}, "CCSD(T) against ωB97M-V": {"on_each_member's_sign": {"agree": 7, "disagree": 0}, "on_each_pair's_order": {"agree": 19, "disagree": 0, "too_close_to_tell": 2}, "mean_difference": 2.03, "mean_absolute_difference_as_percent_of_the_mean_size": 4.4, "mean_absolute_difference_in_changes_between_members_as_percent_of_their_mean_size": 16.2}}}, {"quantity": "the path's highest free energy above the separate reactants at 25 °C, in kJ/mol", "methods_and_checks": ["Each cluster is a free molecule, whose name gives the bond that breaks after a dash, or as atoms 1 and 2 of its SMILES, and one step's rate isn't a film's etch rate. The functionals' values are def2-TZVPD single points by PySCF 2.15.1, in SMD water unless another continuum is named, on B3LYP-D4's structures, which a learned potential proposed, and with B3LYP-D4's vibrations. Any CCSD(T) is Psi4 1.11's DLPNO, with MP2's correction to the basis limit and ωB97M-V's solvation. The separate reactants are the cluster alone, and the etchant with its waters, each at 1 mol/L but for water, which is pure. Every method's barrier is along the path whose top is the lowest found by ωB97M-V, though it may start from a minimum beside that path, and every method's highest free energy is on that same path, which needn't be the lowest by the other methods. These calculations missed their check against measurements. ωB97M-V's barriers are 13 kJ/mol (17%) off on average for molecules in water, and order 49 of 53 clearly different pairs rightly, but its differences are about as far off as the measured ones are large. Against films' etch rates it's 27 kJ/mol (30%) off for Si, Ge and their compounds, and 44 (54%) too low for metals' oxides. It orders only 24 of 35 clear pairs of films rightly, and wrongly makes nitride faster than silica in dilute HF, and Ge slower than Si in H₂O₂.", {"for": ["OH⁻", "H₃O⁺ (hydrolysis)", "water, helped by H₃PO₄"], "about": "Water's own path also runs in such a bath, so a barrier above water's doesn't mean that this etchant slows the step."}, {"for": ["H₃O⁺ (hydrolysis)"], "about": "H₃O⁺ has to stay beside the bond, and one of its own few waters attacks, so its barrier is probably higher than in a bath. "}, {"for": ["HF with H₃O⁺"], "about": "The etchant's parts start together, and the cost of bringing them together from a dilute bath is left out."}], "members": [{"member": "water", "ωB97M-V": 24.3, "PBE0-D3(BJ)": 26.0, "r²SCAN-D4": 22.2, "LC-ωPBE-D3(BJ)": 26.5, "CCSD(T)": 29.2, "ωB97M-V in C-PCM": 29.5}, {"member": "OH⁻", "ωB97M-V": 37.5, "PBE0-D3(BJ)": 41.4, "r²SCAN-D4": 33.4, "LC-ωPBE-D3(BJ)": 45.7, "CCSD(T)": 41.8, "ωB97M-V in C-PCM": 34.7}, {"member": "H₃O⁺ (hydrolysis)", "ωB97M-V": 45.7, "PBE0-D3(BJ)": 45.1, "r²SCAN-D4": 42.5, "LC-ωPBE-D3(BJ)": 49.8, "CCSD(T)": 43.3, "ωB97M-V in C-PCM": 44.9}, {"member": "HF", "ωB97M-V": 32.4, "PBE0-D3(BJ)": 33.2, "r²SCAN-D4": 25.2, "LC-ωPBE-D3(BJ)": 35.0, "CCSD(T)": 40.3, "ωB97M-V in C-PCM": 35.6}, {"member": "F⁻", "ωB97M-V": 26.9, "PBE0-D3(BJ)": 28.8, "r²SCAN-D4": 23.5, "LC-ωPBE-D3(BJ)": 29.8, "CCSD(T)": 29.0, "ωB97M-V in C-PCM": 30.9}, {"member": "HF₂⁻", "ωB97M-V": 36.7, "PBE0-D3(BJ)": 33.9, "r²SCAN-D4": 29.9, "LC-ωPBE-D3(BJ)": 40.7, "CCSD(T)": 42.1, "ωB97M-V in C-PCM": 39.0}, {"member": "HF with H₃O⁺", "ωB97M-V": 32.1, "PBE0-D3(BJ)": 35.2, "r²SCAN-D4": 33.3, "LC-ωPBE-D3(BJ)": 38.9, "CCSD(T)": 31.8, "ωB97M-V in C-PCM": 38.1}, {"member": "H₃PO₄", "ωB97M-V": 34.1, "PBE0-D3(BJ)": 28.9, "r²SCAN-D4": 26.7, "LC-ωPBE-D3(BJ)": 35.3, "ωB97M-V in C-PCM": 32.0}, {"member": "water, helped by H₃PO₄", "ωB97M-V": 29.7, "PBE0-D3(BJ)": 24.5, "r²SCAN-D4": 22.8, "LC-ωPBE-D3(BJ)": 30.0, "ωB97M-V in C-PCM": 32.7}], "agreement": {"margin": 4.0, "all methods": {"on_each_member's_sign": {"agree": 9, "disagree": 0}, "on_each_pair's_order": {"agree": 9, "disagree": 2, "too_close_to_tell": 25}}, "PBE0-D3(BJ) against ωB97M-V": {"on_each_member's_sign": {"agree": 9, "disagree": 0}, "on_each_pair's_order": {"agree": 20, "disagree": 0, "too_close_to_tell": 16}, "mean_difference": -0.267, "mean_absolute_difference_as_percent_of_the_mean_size": 8.4, "mean_absolute_difference_in_changes_between_members_as_percent_of_their_mean_size": 54.7}, "r²SCAN-D4 against ωB97M-V": {"on_each_member's_sign": {"agree": 9, "disagree": 0}, "on_each_pair's_order": {"agree": 19, "disagree": 0, "too_close_to_tell": 17}, "mean_difference": -4.43, "mean_absolute_difference_as_percent_of_the_mean_size": 14.1, "mean_absolute_difference_in_changes_between_members_as_percent_of_their_mean_size": 45.4}, "LC-ωPBE-D3(BJ) against ωB97M-V": {"on_each_member's_sign": {"agree": 9, "disagree": 0}, "on_each_pair's_order": {"agree": 24, "disagree": 0, "too_close_to_tell": 12}, "mean_difference": 3.59, "mean_absolute_difference_as_percent_of_the_mean_size": 10.8, "mean_absolute_difference_in_changes_between_members_as_percent_of_their_mean_size": 40.2}, "ωB97M-V in C-PCM against ωB97M-V": {"on_each_member's_sign": {"agree": 9, "disagree": 0}, "on_each_pair's_order": {"agree": 16, "disagree": 0, "too_close_to_tell": 20}, "mean_difference": 2.0, "mean_absolute_difference_as_percent_of_the_mean_size": 9.8, "mean_absolute_difference_in_changes_between_members_as_percent_of_their_mean_size": 50.7}, "CCSD(T) against ωB97M-V": {"on_each_member's_sign": {"agree": 7, "disagree": 0}, "on_each_pair's_order": {"agree": 11, "disagree": 0, "too_close_to_tell": 10}, "mean_difference": 3.13, "mean_absolute_difference_as_percent_of_the_mean_size": 11.6, "mean_absolute_difference_in_changes_between_members_as_percent_of_their_mean_size": 50.1}}}, {"quantity": "the free energy of the whole reaction with the neutral reagent, between separate molecules with no explicit water at 25 °C, in kJ/mol", "methods_and_checks": ["Each cluster is a free molecule, whose name gives the bond that breaks after a dash, or as atoms 1 and 2 of its SMILES, and one step's rate isn't a film's etch rate. The functionals' values are def2-TZVPD single points by PySCF 2.15.1, in SMD water unless another continuum is named, on B3LYP-D4's structures, which a learned potential proposed, and with B3LYP-D4's vibrations. Any CCSD(T) is Psi4 1.11's DLPNO, with MP2's correction to the basis limit and ωB97M-V's solvation. The separate reactants are the cluster alone, and the etchant with its waters, each at 1 mol/L but for water, which is pure.", "Against eight measured equilibria, ωB97M-V's net reactions are 28 kJ/mol (109%) too favourable for the four in which HF replaces a borate's OH, and 6 (47%) off on average for the rest.", {"for": ["HF"], "about": "Against the NBS tables (Wagman et al., J. Phys. Chem. Ref. Data 11, Suppl. 2, 1982), ωB97M-V in SMD hydrates a lone HF 14 kJ/mol (43%) too weakly, and a water 4 kJ/mol (16%) too strongly, which by itself makes the side with HF too high."}], "members": [{"member": "water", "ωB97M-V": -38.4, "PBE0-D3(BJ)": -36.4, "r²SCAN-D4": -42.1, "LC-ωPBE-D3(BJ)": -33.9, "CCSD(T)": -40.1, "ωB97M-V in C-PCM": -38.9}, {"member": "HF", "ωB97M-V": -50.2, "PBE0-D3(BJ)": -47.2, "r²SCAN-D4": -56.9, "LC-ωPBE-D3(BJ)": -43.5, "CCSD(T)": -54.4, "ωB97M-V in C-PCM": -48.2}, {"member": "H₃PO₄", "ωB97M-V": -14.0, "PBE0-D3(BJ)": -12.5, "r²SCAN-D4": -17.3, "LC-ωPBE-D3(BJ)": -10.9, "CCSD(T)": -17.5, "ωB97M-V in C-PCM": -13.7}], "agreement": {"margin": 4.0, "all methods": {"on_each_member's_sign": {"agree": 3, "disagree": 0}, "on_each_pair's_order": {"agree": 3, "disagree": 0}}, "PBE0-D3(BJ) against ωB97M-V": {"on_each_member's_sign": {"agree": 3, "disagree": 0}, "on_each_pair's_order": {"agree": 3, "disagree": 0}, "mean_difference": 2.17, "mean_absolute_difference_as_percent_of_the_mean_size": 6.3, "mean_absolute_difference_in_changes_between_members_as_percent_of_their_mean_size": 4.1}, "r²SCAN-D4 against ωB97M-V": {"on_each_member's_sign": {"agree": 3, "disagree": 0}, "on_each_pair's_order": {"agree": 3, "disagree": 0}, "mean_difference": -4.57, "mean_absolute_difference_as_percent_of_the_mean_size": 13.4, "mean_absolute_difference_in_changes_between_members_as_percent_of_their_mean_size": 9.4}, "LC-ωPBE-D3(BJ) against ωB97M-V": {"on_each_member's_sign": {"agree": 3, "disagree": 0}, "on_each_pair's_order": {"agree": 3, "disagree": 0}, "mean_difference": 4.77, "mean_absolute_difference_as_percent_of_the_mean_size": 13.9, "mean_absolute_difference_in_changes_between_members_as_percent_of_their_mean_size": 9.9}, "CCSD(T) against ωB97M-V": {"on_each_member's_sign": {"agree": 3, "disagree": 0}, "on_each_pair's_order": {"agree": 3, "disagree": 0}, "mean_difference": -3.13, "mean_absolute_difference_as_percent_of_the_mean_size": 9.2, "mean_absolute_difference_in_changes_between_members_as_percent_of_their_mean_size": 6.9}, "ωB97M-V in C-PCM against ωB97M-V": {"on_each_member's_sign": {"agree": 3, "disagree": 0}, "on_each_pair's_order": {"agree": 3, "disagree": 0}, "mean_difference": 0.6, "mean_absolute_difference_as_percent_of_the_mean_size": 2.7, "mean_absolute_difference_in_changes_between_members_as_percent_of_their_mean_size": 6.9}}}]}